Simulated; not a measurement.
{"material": "amorphous Al₆₆Ta₂₁Hf₁₃ oxide", "nominal_atomic_percent": {"Al": 23.78, "Hf": 4.68, "O": 63.96, "Ta": 7.57}, "how_its_cells_were_made": "The learned potential PET-MAD-S 1.6 cooled 6 melts of about 99 atoms (starting temperature 3200 to 4200 K) at 70 to 92 K/ps, with its pressure corrected to DFT's, to 45% of their starting temperature, and then to 300 K in a few ps. VASP, in r²SCAN+rVV10 without spin, then relaxed each glass's atoms and volume at 0 K. Springs kept the hot anions from pairing. So fast a quench leaves more disorder than a real glass has, and the composition may really crystallise or unmix.", "cell": "Number 5 of 6. One cell's values scatter about the glass's.", "atoms_in_the_cell": {"Al": 23, "Hf": 5, "O": 62, "Ta": 7}, "structure": {"method": "A learned potential's quench, last relaxed in r²SCAN+rVV10 by our DFT code.", "cubic_cell_side_angstrom": 10.257, "positions_angstrom": {"Al": [[1.25, 1.12, 0.46], [5.81, 4.11, 9.41], [4.22, 2.93, 2.18], [9.8, 7.52, 5.45], [2.68, 5.38, 1.35], [0.57, 10.04, 3.56], [7.09, 6.19, 7.08], [4.28, 7.59, 7.04], [8.95, 1.61, 5.94], [6.65, 3.71, 4.92], [3.39, 2.67, 9.69], [9.94, 5.84, 2.5], [0.55, 3.1, 8.32], [5.74, 6.71, 4.36], [4.72, 4.56, 6.86], [5.54, 1.85, 7.86], [4.87, 7.76, 1.6], [8.19, 8.3, 3.2], [2.44, 5.63, 8.71], [9.95, 5.85, 7.41], [1.32, 1.58, 5.66], [9.18, 4.68, 4.88], [8.78, 9.65, 1.0]], "Hf": [[4.01, 1.85, 5.03], [5.81, 9.53, 9.51], [6.75, 4.57, 2.06], [1.99, 4.58, 4.48], [2.78, 9.99, 8.07]], "O": [[6.69, 5.3, 0.11], [3.72, 5.95, 7.55], [5.67, 6.39, 2.6], [8.29, 3.25, 5.59], [1.03, 6.13, 1.41], [7.3, 0.36, 0.37], [5.61, 2.68, 6.2], [7.53, 0.75, 5.17], [8.56, 6.01, 6.09], [0.1, 7.54, 7.19], [2.79, 1.18, 6.6], [4.35, 7.29, 5.23], [1.75, 8.7, 2.42], [4.67, 9.55, 0.98], [2.5, 10.25, 4.16], [3.38, 6.97, 1.07], [2.85, 4.52, 10.06], [0.78, 8.6, 4.77], [1.71, 2.11, 9.24], [6.26, 0.19, 7.64], [7.93, 3.0, 1.47], [4.3, 1.02, 8.96], [1.3, 0.84, 2.21], [5.98, 5.33, 5.54], [4.25, 8.67, 8.5], [2.12, 2.51, 4.43], [7.68, 8.26, 1.54], [6.72, 2.56, 9.03], [1.89, 7.2, 9.2], [0.92, 4.84, 8.24], [9.22, 9.69, 2.78], [2.18, 9.81, 0.13], [7.72, 4.79, 3.79], [5.17, 3.54, 0.81], [2.84, 8.62, 6.49], [6.17, 7.72, 6.98], [9.32, 7.03, 3.72], [9.91, 8.28, 0.33], [0.82, 9.86, 8.18], [9.74, 0.8, 0.29], [5.93, 7.6, 0.0], [7.93, 8.7, 9.1], [5.57, 3.43, 3.46], [4.31, 1.36, 3.07], [6.16, 4.98, 7.91], [2.25, 6.49, 3.95], [4.41, 3.39, 8.37], [8.48, 6.2, 8.56], [0.28, 2.49, 6.73], [0.08, 4.45, 3.47], [10.21, 0.85, 4.89], [8.59, 8.77, 6.11], [3.06, 4.25, 2.61], [3.15, 1.88, 1.01], [3.54, 4.01, 5.67], [9.38, 3.16, 9.27], [8.57, 5.82, 1.41], [6.81, 8.19, 4.32], [0.47, 5.27, 5.77], [4.12, 8.66, 3.08], [4.93, 0.0, 5.37], [8.8, 0.69, 7.51]], "Ta": [[3.19, 0.02, 2.17], [1.51, 7.95, 0.59], [8.2, 2.08, 10.19], [9.36, 9.2, 7.86], [6.59, 9.6, 5.85], [7.77, 6.9, 0.0], [2.74, 8.24, 4.51]]}}, "density": {"method": "The volume that VASP's r²SCAN+rVV10 gave after the learned potential's quench.", "known_error": "It was 4% from the measured density (root mean square) in 45 oxide glasses and dense films.", "g_per_cm3": 5.8}, "thermal_conductivity": {"method": "Calculated by the harmonic theory of Allen and Feldman, in r²SCAN+rVV10 without spin, by our plane-wave PAW DFT code. That relaxed the cell's atoms again at its volume, to 0.003 eV/Å, and found its force constants by perturbation theory, at 500 eV and Γ. They were interpolated to 4×4×4 wavevectors, with the long-ranged forces of the Born charges. A mode's diffusivity sums its couplings to the others by the heat flux, and we gave that sum's delta function a Gaussian's standard deviation of 1.5 meV, which is four spacings of the lower half of the modes. The modes have Bose–Einstein statistics, and the structure is frozen at every temperature. Anharmonicity, the long free paths of sound waves, any electrons' heat and a film's interfaces are left out.", "known_error": "It usually reads low, and it failed its check on films. For about 55 bulk oxide glasses at room temperature, it gave a median 0.8 of the measured value, and 0.65 to 1.1 for eight in ten. About a quarter of those were measured as diffusivities, which we multiplied by our own heat capacities. For 19 oxide and nitride films the median was 0.8 too, but that range was 0.5 to 1.6, and it predicted the changes between one laboratory's films no better than assuming none. In–Zn and In–Ga–Zn oxides read 0.45 to 0.75, and no oxide of Hf or Zr could be checked. Other temperatures are nearly unchecked, and the cold values can be much lower still, as Si₃N₄'s was at 100 K.", "at_300_k_w_per_m_k": 1.02, "along_x_y_and_z_at_300_k_w_per_m_k": [1.05, 0.972, 1.04], "by_temperature_w_per_m_k": {"100 K": 0.393, "150 K": 0.609, "200 K": 0.785, "250 K": 0.92, "300 K": 1.02, "400 K": 1.15, "500 K": 1.23, "600 K": 1.28}}, "dielectric_response": {"method": "Perturbation theory in r²SCAN+rVV10 by our DFT code, on a shifted 2×2×2 mesh, with the ions' part from the harmonic modes at Γ. One soft mode can dominate that part in a cell.", "known_error": "These weren't themselves checked against measurements. In 356 oxide cells both constants were a median 2% above those of a method in VASP, whose static constant erred by about 25% against measured oxides. That one was 1.6 to 1.8 times too high for five of nine films with much La or Zr, and only 0.4 to 0.6 of the four highest measured constants, those of Nb₂O₅, SrTa₂O₆, LaLuO₃ and a bismuth borate.", "electronic_dielectric_constant": 3.56, "static_dielectric_constant": 13.9, "mean_born_charges_e": {"Al": 2.96, "Hf": 5.1, "O": -2.11, "Ta": 5.34}}, "run_times": ["r²SCAN+rVV10 relaxation, perturbation theory with a field and Allen–Feldman sums in our DFT code (97 atoms): 425 s on 16 vCPUs (AMD EPYC)."]}